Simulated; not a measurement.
{"formula": "Bi2InS4Cl", "space_group": "C2/m", "property": "one free layer's structure and bands, and the energy to peel it off the crystal", "method": {"name": "r²SCAN+rVV10, with HSE06 for the gap that is marked so", "program": "dft", "known_error": "In our tests its exfoliation energies lay within the wide scatter of measurements for three crystals and 35% under the one measurement for a fourth, the gaps of 11 monolayers were on average a fifth narrower than tunnelling spectra give on a substrate (which itself narrows them), and the ionisation energies of three dichalcogenides were within 0.15 eV of the usual values on a substrate, so that with the narrow gaps their affinities came out 0.4 to 0.6 eV too large, while wide-gap BN's ionisation energy was 1.5 eV too small. Those tests were all without HSE06."}, "notes": ["Energies are for each Å² that the layer has in the crystal.", "The layer's other figures leave out spin–orbit coupling.", "The layer was relaxed with about 14 Å of vacuum between its images, keeping its symmetry, and wasn't tested for distortions or unstable vibrations.", "The space group and the ground state are the bulk crystal's, as are the sizes of the errors in the later notes, though their warnings about the method hold for the layer too.", "The remaining notes are on the crystal's structure and ground state.", "Without spin–orbit coupling, the gap in r²SCAN+rVV10 of a compound of Pb, Bi or Po can be far wider than the real one, as it is in PbTe and Bi₂Te₃.", "With spin–orbit coupling a gap in r²SCAN+rVV10 is usually too narrow, so it needn't be nearer the real one than the gap without."], "caution": "Some of these results are doubtful; see the notes after them.", "values": {"exfoliation_energy_meV_per_Å2": null, "exfoliation_energy_without_relaxing_the_layer_meV_per_Å2": 47.9, "layer_band_gap_eV": null, "layer_spacing_in_the_crystal_Å": 4.07, "shortest_contact_between_layers_Å": 3.13}, "structure": {"free_layer": {"layer_group_in_its_standard_setting": "p2/m11", "cell": {"a": 3.91, "b": 9.936, "gamma": 90.0}, "columns": ["element", "x", "y", "height_Å"], "atoms": [["Bi", 0.0, 0.2968, -1.242], ["Bi", 0.0, 0.7033, 1.242], ["In", 0.5, 0.0, 0.0], ["S", 0.5, 0.145, -2.217], ["S", 0.0, 0.8405, -0.888], ["S", 0.0, 0.1595, 0.888], ["S", 0.5, 0.855, 2.217], ["Cl", 0.5, 0.5, 0.0]], "relaxed_in": "r²SCAN+rVV10"}, "bulk_crystal": {"cell": {"a": 12.382, "b": 3.908, "c": 8.47, "beta": 115.01}, "sites": [["Bi", "4i", 0.2035, 0, 0.7234], ["In", "2a", 0, 0, 0], ["S", "4i", 0.1623, 0, 0.3179], ["S", "4i", 0.3749, 0, 0.0549], ["Cl", "2d", 0, 0.5, 0.5]], "relaxed_in": "r²SCAN+rVV10", "starting_structure": "a calculated one from the Materials Project"}}, "ground_state": {"method": "r²SCAN+rVV10", "program": "dft", "energy_above_hull_meV_per_atom": 0, "magnetic_order": "none"}, "notes_on_the_results": {"notes": ["The state of the free layer is in doubt, since its cell was still changing at our limit on its steps. So the relaxed layer's figures are unreliable, and none is given as a value. Its structure is given as its runs left it.", "The layer changes its shape when it's freed, with atoms moving by up to 1.4 Å.", "Where the edges lie is less sure than the gap, since other valleys may come close.", "In HSE06, by the DFT code, at the same positions and without spin–orbit coupling, the layer's gap is 2.62 eV, direct or nearly so. The crystal's gap in HSE06 is 2.34 eV.", "In the DFT code's r²SCAN+rVV10, the layer's gap is 1.97 eV with spin–orbit coupling and 2.20 eV without.", "The shortest contact between the crystal's layers is Bi–S, which may be partly a chemical bond, unlike those in the van der Waals crystals of our tests."]}, "run_times": {"this_property": ["r²SCAN+rVV10 single point, 16 runs (8 atoms): from 7 s (84 k-points) to 14 s (18 k-points, cell with vacuum) on 4 vCPUs (AMD EPYC), summing to 2.8 min.", "r²SCAN+rVV10 relaxation in a fixed cell, 11 runs (8 atoms, 12 k-points, cell with vacuum): from 18 s (6 steps) to 33 s (7 steps) on 4 vCPUs (AMD EPYC), summing to 4.5 min.", "r²SCAN+rVV10 single point with band energies, 2 runs (8 atoms, bands at 52 k-points, cell with vacuum): 9 s (16 k-points) and 11 s (18 k-points) on 16 vCPUs (AMD EPYC).", "r²SCAN+rVV10 single point with band energies, 2 runs (8 atoms, bands at 10 k-points, cell with vacuum): 11 s (18 k-points) and 15 s (16 k-points) on 4 vCPUs (AMD EPYC).", "HSE06 single point with band energies (8 atoms, 18 k-points, bands at 3 k-points, cell with vacuum): 18 s on 32 vCPUs (AMD EPYC).", "HSE06 single point with band energies (8 atoms, 54 k-points, bands at 6 k-points): 18 s on 16 vCPUs (AMD EPYC).", "r²SCAN+rVV10+SOC single point with band energies, 2 runs (8 atoms, 10 k-points, cell with vacuum): 17 s (bands at 12 k-points) and 20 s (with a search for the band edges over many further k-points) on 16 vCPUs (AMD EPYC).", "Together these used 61 vCPU-minutes."]}}